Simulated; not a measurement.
{"formula": "Ba2CuSbO6", "space_group": "I4/mmm", "property": "dielectric response", "method": {"name": "r²SCAN perturbation theory, at 0 K", "program": "dft", "known_error": "In our tests against measurements, in r²SCAN, electronic permittivities were typically 5% off (81 crystals)."}, "notes": ["HSE06, or a U, can also open a gap in a crystal that is really a metal, and an insulator's response then doesn't apply to it.", "The remaining notes are on the crystal's structure and ground state.", "The ground state's two gaps alone don't show whether spin–orbit coupling has inverted the bands."], "caution": "The crystal's structure or ground state is in some doubt; see the notes after the results.", "structure": {"cell": {"a": 5.537, "c": 8.876}, "sites": [["Ba", "4d", 0, 0.5, 0.25], ["Cu", "2a", 0, 0, 0], ["Sb", "2b", 0, 0, 0.5], ["O", "4e", 0, 0, 0.2834], ["O", "8h", 0.2403, 0.2403, 0]], "relaxed_in": "r²SCAN", "starting_structure": "a calculated one from the Alexandria database"}, "values": {"static_permittivity": null, "electronic_permittivity": null, "ionic_permittivity": null, "refractive_index": null, "principal_refractive_indices": null, "birefringence": null, "reflectance_below_the_gap": null, "electronic_polarisability_Å3_per_formula_unit": null, "static_permittivity_tensor": null, "electronic_permittivity_tensor": null, "born_charges_e": null, "infrared_active_frequencies_cm-1": null, "permittivity_that_each_adds": null, "other_optical_frequencies_cm-1": null, "highest_polar_longitudinal_frequency_cm-1": null}, "ground_state": {"method": "r²SCAN", "program": "dft", "energy_above_hull_meV_per_atom": 51, "magnetic_order": "none"}, "notes_on_the_results": {"notes": ["No permittivity is given. In r²SCAN the crystal has no gap, so it screens a steady field completely.", "The crystal has no gap in r²SCAN, and a separate run found one of 0.94 eV in HSE06. Band gap in HSE06, with spin–orbit coupling: 0.94 eV, against 0.94 eV without it. With it the least direct gap is 1.68 eV.", "The remaining notes are on the crystal's structure and ground state.", "The crystal's relaxation began in space group C2/m with 10 atoms in the primitive cell, and ended within 0.03 Å of the higher symmetry of space group I4/mmm.", "The ground state's bands, in r²SCAN, touch or overlap only slightly, and that functional can close a real gap."]}}